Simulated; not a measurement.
{"formula": "Tl3TaSeS3", "space_group": "R3m", "property": "refractive index and optical absorption", "method": {"name": "r²SCAN+rVV10 by independent particles, moved to HSE06's gap, without excitons, local fields, phonons or spin–orbit coupling", "program": "dft", "known_error": "In our tests on 54 crystals with direct gaps over 1.2 eV, it missed the refractive index measured below the gap by 3% on average, while Abbe numbers were about a quarter too high, and absorption near the edge was often only half the measured."}, "notes": ["If p, d or f levels of Tl form a band edge, spin–orbit coupling mixes them, which can brighten a weak or forbidden transition, though not one that parity forbids.", "The onsets share the error of HSE06's gap. In our tests on 56 compounds of Tl, Pb or Bi, HSE06 without spin–orbit coupling missed the measured gap by 0.5 eV on average, and was usually too wide.", "Coordinates of k are in the reciprocal axes of the conventional cell.", "The remaining notes are on the crystal's structure and ground state.", "The gap in r²SCAN+rVV10 is typically 20 to 30% too narrow, by our tests.", "With spin–orbit coupling a gap in r²SCAN+rVV10 is usually too narrow, so it needn't be nearer the real one than the gap without."], "caution": "Some of these results are doubtful; see the notes after them.", "structure": {"cell": {"a": 10.676, "c": 6.968}, "sites": [["Tl", "9b", 0.1558, 0.8442, 0], ["Ta", "3a", 0, 0, 0.6367], ["Se", "3a", 0, 0, 0.2886], ["S", "9b", 0.2187, 0.7813, 0.4196]], "relaxed_in": "r²SCAN+rVV10", "starting_structure": "a calculated one from the Open Quantum Materials Database"}, "values": {"refractive_index_at_long_wavelengths": 2.66, "electronic_permittivity": 7.07, "refractive_index_at_589_nm": 2.91, "refractive_index_at_589_nm_by_polarisation": {"across c": 2.89, "along c": 2.95}, "birefringence_at_long_wavelengths": 0.04, "birefringence_at_589_nm": 0.058, "abbe_number": 7.8, "onset_of_direct_absorption_at_1_per_μm_eV": 2.92, "onset_above_band_gap_eV": 0.07, "onset_of_direct_absorption_at_10_per_μm_eV": 3.13, "direct_absorption_at_589_nm_per_μm": 0, "efficiency_of_an_ideal_solar_cell_0.5_μm_thick_by_direct_absorption_percent": 5.7}, "ground_state": {"method": "r²SCAN+rVV10", "program": "dft", "energy_above_hull_meV_per_atom": 0, "magnetic_order": "none"}, "notes_on_the_results": {"notes": ["Every transition is moved up by 0.38 eV, which makes the least direct gap 2.85 eV, as in HSE06. That is also its band gap.", "The transition across r²SCAN+rVV10's least direct gap, at the zone-boundary point k = (0.5, 0.5, 0), is weak: its Kane energy 2|p|²/m is 0.37 eV, as a mean over polarisations (0.56 across c and 0.00 along c). The first transition at that point whose mean Kane energy is 1 eV or more lies 0.46 eV higher.", "The polarisations' onsets lie close together: their spread, from where one reaches 1 per μm to where all do, is 0.05 eV.", "Up to 10 eV, the mean ε₂, smoothed by 0.1 eV, has peaks of 14 at 3.9 eV and 9.4 at 6.3 eV.", "Sunlight (AM1.5G) offers 2.7 mA/cm² above the band gap of 2.85 eV, of which a film 500 nm thick on a mirror, with no reflection at its front, absorbs 2.4. With only the radiative loss of a perfect absorber with that gap, a film's efficiency would be 5.7%.", "Spin–orbit coupling, which is left out, narrows the least direct gap by 0.30 eV, and may move the onsets by as much. The Abbe number would be lower, with the edge so near to blue light. A solar cell's efficiency could be far from this one."]}, "run_times": {"this_property": ["HSE06 single point with band energies (8 atoms, 54 k-points, bands at 3 k-points): 50 s on 16 vCPUs (Intel Xeon).", "r²SCAN+rVV10 single point with independent-particle optics (8 atoms, 80 k-points, 90 bands, k·p interpolation between the k-points): 69 s on 4 vCPUs (Intel Xeon).", "r²SCAN+rVV10 single point with independent-particle optics (8 atoms, 80 k-points, 1 k-point for the optics, 21 empty bands): 42 s on 4 vCPUs (Intel Xeon).", "Together these used 21 vCPU-minutes."]}}